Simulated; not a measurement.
{"formula": "Zr3Ti2Sb3", "space_group": "P6_3/mcm", "property": "magnetocrystalline anisotropy and orbital moments", "method": {"name": "r²SCAN with spin–orbit coupling, in the projected form, by second variation, summed by tetrahedra, without the spins' canting", "program": "dft", "known_error": "On 20 ferromagnetic metals in our tests, given their measured structures and orders, it had the measured easy direction for 16 and the anisotropy constant within a factor of two for 10, but another order can reverse its sign. r²SCAN has no unique form for spins that can tilt. On 60 random magnets with small cells, in the DFT code but with smearing, older PAW data and coarser k-meshes, the spin–orbit part in its multicollinear form, which we trust less, differed from the projected form's by a median of 21%, and had the other sign for 6."}, "notes": ["The anisotropy is for 0 K, and includes the dipolar energy. We haven't tested the orbital moments against measurements."], "caution": "The crystal's structure or ground state is in some doubt; see the notes after the results.", "values": {"anisotropy_constant_MJ_per_m3": -0.48, "anisotropy_energy_meV_per_magnetic_atom": -0.25, "easy_plane_at_right_angles_to": "c", "direction_is_clear_of_the_k_point_error": true, "orbital_moments_μB": {"spins along c": {"Ti": -0.014}, "spins along a": {"Ti": -0.011}}}, "structure": {"cell": {"a": 8.295, "c": 5.587}, "sites": [["Zr", "6g", 0.2464, 0, 0.25], ["Ti", "4d", "1/3", "2/3", 0], ["Sb", "6g", 0.6041, 0, 0.25]], "relaxed_in": "r²SCAN", "starting_structure": "a calculated one from the Alexandria database"}, "ground_state": {"method": "r²SCAN", "program": "dft", "energy_above_hull_meV_per_atom": 35, "magnetic_order": "antiferromagnetic", "kind_of_order_is_decided_in_this_method": false}, "notes_on_the_results": {"notes": ["In the calculated order, spins are opposed in all of the Ti–Ti pairs at 2.79 Å. The real crystal's pattern can be another.", "Spin–orbit coupling is added to the collinear state by second variation. In r²SCAN the spin moments within atomic spheres are Ti ±0.42 μB.", "The spins lie in the plane at right angles to c. Along c they cost 0.251 meV per magnetic atom more, so K = −0.48 MJ/m³, to within about 0.10 from the k-points and how they are summed.", "In meV per magnetic atom, the energy along a less that along c is made of −0.142 from spin–orbit coupling in second variation with smearing, −0.108 from removing the smearing and −0.002 from the dipolar fields between the atoms (without a sample's shape). Half the change in each element's spin–orbit energy is Zr −0.097, Ti −0.025, Sb −0.022. That splits what two elements cause together equally between them, and would add up to the first part if second order were exact. The shares leave out what removing the smearing adds, so they are at best a rough guide to which element causes the anisotropy.", "Orbital moments are means over a site's atoms, projected on orthogonalised (Löwdin) atomic orbitals, in second variation, and positive where parallel to the atom's spin.", "The dipolar part is summed over the spin density of the run without spin–orbit coupling. It leaves out each atom's field on itself, taking an atom to be all the points that lie nearest to it.", "In its projected form, r²SCAN sees the spin density only along the direction that is being tested, so a tilt of the spins away from that direction has no exchange field. Symmetry lets the spins cant when they lie along some of these directions. The projected form leaves out the energy of that canting, which can exceed the whole anisotropy, and reverse its sign.", "The finest k-mesh has 4,725 points. The directions' energies are summed on it by tetrahedra, which have no smearing but converge more slowly with the k-mesh. The density, the spin and orbital moments and the elements' shares have a Gaussian smearing of 0.1 eV. The PAW data and the cutoff, of 396 eV, are the defaults of the DFT code.", "The remaining notes are on the crystal's structure and ground state.", "The magnetic order is undecided, since the lowest states are too close to rank with confidence. DFT often gives a metal weak moments that the real one lacks, so this one's may not be real."]}, "run_times": {"this_property": ["r²SCAN single point (16 atoms, 175 k-points, spin-polarised): 88 s on 8 vCPUs (Intel Xeon).", "NumPy and SciPy, dipolar sum over the spin density: 13 s on 8 vCPUs (Intel Xeon).", "r²SCAN single point with force-theorem magnetic anisotropy, continued from the converged state, 2 runs (16 atoms, 175 k-points, spin-polarised): 7.7 min (1,400-point k-mesh for the non-self-consistent bands) and 15 min (4,725-point k-mesh for the non-self-consistent bands) on 8 vCPUs (Intel Xeon).", "Together these used 3.3 vCPU-hours."]}}